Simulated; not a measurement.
{"formula": "Hf5Sn3", "space_group": "P6_3/mcm", "property": "orbital make-up of the electronic states", "method": {"name": "r²SCAN, with Löwdin's projections of the states", "program": "our DFT code", "known_error": "In our tests on 61 crystals, our DFT code and VASP agreed within 0.05 eV on a centre and 1 point on a share nine times in ten, but another choice of orbitals often changes a share by 10 to 60% of itself, and typically moves a centre by 0.1 eV, or by 0.3 for an early metal's d and 0.7 for a metal's p."}, "notes": ["Our DFT code projects the states on free atoms' orbitals, made orthogonal by Löwdin's method, and our own script averages over energy, so counts and shares are approximate.", "A shell's centre is the mean energy of the middle 80% of its filled states, over all its element's atoms, and its marks are the means around their 10% and 90% points. Its count includes its share of the bonds, so a formally empty shell has one too.", "Energies are from the Fermi level, and states are counted down to −17 eV. A shell may have gaps between its marks, so its centre is a mean and needn't be a level. Weight in a distant band can pull a mark far out, and the centre too.", "Densities of states are of both spins, and are converged to about 5%, except beside narrow peaks and in dips. Those at the Fermi level are averaged over about 0.1 eV, so beside a steep edge they take in its tail.", "The rest of the states lies in shells that aren't named, such as most elements' outer s, or in no orbital, as between the atoms. Most metals' empty p shells aren't projected on, so their neighbours' counts and shares take in part of that weight.", "These states are calculated without spin–orbit coupling, which would split Hf 5d and Sn 5p."], "structure": {"cell": {"a": 8.407, "c": 5.705}, "sites": [["Hf", "4d", "1/3", "2/3", 0], ["Hf", "6g", 0.2456, 0, 0.25], ["Sn", "6g", 0.6075, 0, 0.25]], "relaxed_in": "r²SCAN", "starting_structure": "a measured one from the Crystallography Open Database"}, "values": {"filled_shells": {"Hf 5d": {"electrons_per_atom": 3.1, "centre_eV": -2.03, "lower_mark_eV": -5.8, "upper_mark_eV": -0.5}, "Sn 5s": {"electrons_per_atom": 1.2, "centre_eV": -8.38, "lower_mark_eV": -9.9, "upper_mark_eV": -5.1}, "Sn 5p": {"electrons_per_atom": 3.0, "centre_eV": -3.23, "lower_mark_eV": -5.9, "upper_mark_eV": -1.5}}, "states_at_the_fermi_level_per_eV_per_atom": 0.45, "mean_states_per_eV_per_atom_in_ranges_from_the_fermi_level": {"−1.5 to 0 eV": 0.64, "−0.3 to 0 eV": 0.44, "0 to 0.3 eV": 0.54, "0 to 1.5 eV": 0.64}, "shares_at_the_fermi_level_percent": {"Hf 5d": 87, "Sn 5p": 6, "Sn 5s": 1, "the rest": 6}, "states_at_the_fermi_level_per_eV_per_atom_of_its_element": {"Hf 5d": 0.63, "Sn 5s": 0.007, "Sn 5p": 0.077}}, "ground_state": {"method": "r²SCAN", "program": "our DFT code", "energy_above_hull_meV_per_atom": 0, "magnetic_order": "none"}, "notes_on_the_results": {"notes": ["Within 1.5 eV of the Fermi level the density of states, per eV and atom and averaged over about 0.1 eV, is highest (1.24) at +0.60 eV. It stays above half of that from +0.33 to +0.78 eV. Within 1.5 eV of the Fermi level it is lowest (0.37) at +1.05 eV."]}, "run_times": {"this_property": ["Our DFT code, r²SCAN single point with density of states (16 atoms, 150 k-points, 972-point k-mesh for the density of states): 47 s on 16 vCPUs (AMD EPYC)."]}}